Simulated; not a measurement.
{"reaction": "Hf(NH2)(NMe2)3 → Hf(NMe2)3 + NH2", "what": "Loss of NH2 from amidotris(dimethylamido)hafnium as a radical, in the gas", "ligands": {"NH2": "amido", "NMe2": "dimethylamido"}, "about": "Each species is calculated as one uncharged molecule in vacuum, in its lowest form found, whatever its form in a real solid, liquid or vapour. Molecules are chosen to fill series, and some have never been made.", "series": ["Loss of NH2 from M(NH2)(NMe2)3 as a radical, in the gas", "Loss of X from Hf(NMe2)3X as a radical, in the gas", "Loss of NH2 from Hf(NH2)Z3 as a radical, in the gas", "Loss of NH2 from Hf(NH2)ₙ(NMe2)₄₋ₙ as a radical, in the gas"], "method": {"program": "The DFT code, in Gaussian basis sets, with all electrons and scalar relativity (X2C).", "structures": "Shapes, conformers and spins were searched with the learned potential OrbMol-v2. The lowest few of each spin were then relaxed in PBE0-D3(BJ), which also gave the harmonic vibrations. That used x2c-TZVPPall on C and H, and the energies' basis on other atoms.", "energies": "Single points on those structures, each with a search for lower electronic states, in x2c-TZVPPall (quadruple zeta from K on) with added diffuse functions, and with no counterpoise correction. Open shells are unrestricted, and so is a singlet where that lowers it. Each species has the spin that is lowest in ωB97M-V, which is the main method. ωB97M(2) is a double hybrid. Its second-order term can fail badly for a partly filled d shell, above all in the first row.", "CCSD(T)": "On restricted Hartree–Fock orbitals, in x2c-TZVPPall, plus MP2's change on going to x2c-QZVPPall with added diffuse functions. Hf to Hg instead have cc-pwCVTZ-PP and cc-pwCVQZ-PP, with core potentials. The valence is correlated, with any shells just under it, and the rest is frozen. It isn't extrapolated to a complete basis.", "thermal_terms": "An ideal gas at 1 bar, of rigid rotors with PBE0-D3(BJ)'s unscaled harmonic vibrations. The entropy of modes under about 100 cm⁻¹ is damped by Grimme's formula. Only one conformer counts, so entropies and free energies of floppy molecules are rough. All the methods share these terms, and the spin–orbit shift.", "charges_and_bond_orders": "Intrinsic charges and spin populations come from the DFT code's own form of intrinsic atomic orbitals, and bond orders are Wiberg–Mayer indices in similar orbitals.", "spin_orbit_coupling": "Its shift is that of self-consistent two-component PBE0, in a triple-zeta basis with spin–orbit core potentials on heavy atoms. A light degenerate radical has its first-order lowering instead, and a free F, Cl or Br atom has its hydride's shift plus that lowering (an atom's from the DFT code's built-in PBE atom)."}, "check_against_measurements": "This reaction counts as unchecked, as the check had too few cases like it. On 30 measured transition metals' bond enthalpies (nearly all to F, Cl or methyl, and none of them to Zr or Hf), ωB97M-V is off by a mean of 18 kJ/mol (4.8%), and passes the marks that were set beforehand.", "check_of_the_search": "Of 139 random reactions that were searched again, with 2.5 times the effort and other random starts, 0 of 263 species and 2 of 32 saddles came out over 4 kJ/mol lower. The largest fall in a barrier was 41 kJ/mol (13%). The reaction enthalpies moved by a mean of 0.1 kJ/mol (0.04%). That leaves out 1 whose repeat hadn't ended.", "products_less_reactants": {"enthalpy_at_298_K_kJ_per_mol": {"ωB97M-V": 449.4, "PBE0-D3(BJ)": 428.8, "r²SCAN-D4": 421.6, "ωB97M(2)": 447.3, "CCSD(T)": 442.0}, "agreement": "The 5 values agree on its sign. They span 28 kJ/mol, or 6% of ωB97M-V's.", "its_parts_kJ_per_mol": {"ωB97M-V electronic energy": 459.5, "spin–orbit shift": 0.1, "PBE0-D3(BJ) zero-point energy": -13.2, "heating to 298 K": 3.0}, "PBE0-D3(BJ)_entropy_at_298_K_J_per_mol_K": 144, "ωB97M-V_Gibbs_energy_at_1_bar_kJ_per_mol": {"298 K": 407, "500 K": 377, "700 K": 348}, "D3(BJ)_dispersion's_part_of_PBE0's_value_kJ_per_mol": 9.9}, "the_broken_bond_in_PBE0-D3(BJ)": {"ligand": "NH2", "distances_Å": {"Hf–N": 2.049}, "bond_order": 0.98, "relaxed_force_constant_N_per_m": 287, "ligand's_intrinsic_charge_e": -0.39, "ligand's_Bader_charge_e": -0.65, "electronic_energy_to_part_the_unrelaxed_fragments_kJ_per_mol": 457, "their_relaxation_afterwards_kJ_per_mol": {"the rest": -17, "the ligand": -2}}, "ceilings_on_the_rate": {"method": "A rough ceiling, as no path was searched: the equilibrium constant, times the rate at which the two products would rejoin if every collision of hard spheres 5 Å across did so, and at most kT/h. A barrier to rejoining, a change of spin or the need to line up makes the real rate lower, perhaps by powers of ten. It's the forward rate alone, in the high-pressure limit, so a small molecule at a reactor's pressure can be far slower, and a surface far faster. The rates aren't checked against measurements, and an error of 10 kJ/mol changes one 8-fold at 300 °C. The methods share their entropies, whose error can be tenfold too, and isn't in the spread.", "200 °C": {"log10_of_the_rate_per_s": {"ωB97M-V": -32.1, "PBE0-D3(BJ)": -29.8, "r²SCAN-D4": -29.0, "ωB97M(2)": -31.8, "CCSD(T)": -31.2}, "spread_across_methods_in_powers_of_ten": 3.1, "in_ωB97M-V": {"set_by": "the products' parting", "ΔH_kJ_per_mol": 448, "log10_of_the_prefactor_of_exp(−ΔH/RT)_per_s": 17.4}}, "300 °C": {"log10_of_the_rate_per_s": {"ωB97M-V": -23.4, "PBE0-D3(BJ)": -21.6, "r²SCAN-D4": -20.9, "ωB97M(2)": -23.3, "CCSD(T)": -22.8}, "spread_across_methods_in_powers_of_ten": 2.5, "in_ωB97M-V": {"set_by": "the products' parting", "ΔH_kJ_per_mol": 447, "log10_of_the_prefactor_of_exp(−ΔH/RT)_per_s": 17.2}}, "400 °C": {"log10_of_the_rate_per_s": {"ωB97M-V": -17.4, "PBE0-D3(BJ)": -15.8, "r²SCAN-D4": -15.3, "ωB97M(2)": -17.2, "CCSD(T)": -16.8}, "spread_across_methods_in_powers_of_ten": 2.2, "in_ωB97M-V": {"set_by": "the products' parting", "ΔH_kJ_per_mol": 445, "log10_of_the_prefactor_of_exp(−ΔH/RT)_per_s": 17.1}}}, "species": [{"species": "Hf(NH2)(NMe2)3", "name": "amidotris(dimethylamido)hafnium", "formula": "C6H20HfN4", "spin": "singlet", "starts_relaxed": {"by the learned potential": 32, "by DFT, until clearly higher": 2}, "in_PBE0-D3(BJ)": {"bonds_to_the_centre": [{"ligand": "NH2", "count": 1, "distances_Å": {"Hf–N": 2.049}, "bond_order": 0.98, "relaxed_force_constant_N_per_m": 287, "ligand's_intrinsic_charge_e": -0.39}, {"ligand": "NMe2", "count": 3, "distances_Å": {"Hf–N": 2.031}, "bond_order": 0.95, "relaxed_force_constant_N_per_m": 286, "ligand's_intrinsic_charge_e": -0.34}], "angles_degrees": {"N–Hf–N": [108, 109, 110, 112]}, "centre's_charge_e": {"intrinsic": 1.39, "Bader": 2.46}, "dipole_moment_D": 0.41, "highest_filled_level_eV": -5.83, "orbital_gap_eV": 5.49, "zero_point_energy_kJ_per_mol": 703.1, "entropy_at_298_K_J_per_mol_K": 585, "strongest_harmonic_infrared_bands_[cm⁻¹,km/mol]": [[419, 145], [988, 359], [1293, 157], [2964, 642], [2998, 302]], "atoms_Å": "Hf 0.000 0.000 0.000; N 1.596 -1.255 -0.277; H 1.578 -2.192 -0.654; H 2.544 -1.059 0.012; C -2.109 -2.021 -0.441; N -1.691 -1.010 0.498; C -2.550 -0.932 1.648; H -2.094 -3.030 -0.002; H -1.449 -2.041 -1.318; H -3.126 -1.839 -0.816; H -3.585 -0.688 1.366; H -2.584 -1.882 2.201; H -2.204 -0.157 2.335; C 0.799 0.767 2.734; N 0.468 1.335 1.448; C 0.536 2.772 1.443; H 1.817 1.033 3.052; H 0.109 1.103 3.522; H 0.748 -0.328 2.705; H 0.283 3.161 0.456; H 1.543 3.132 1.701; H -0.160 3.214 2.170; C 0.637 1.436 -2.643; N -0.386 1.043 -1.706; C -1.700 1.427 -2.157; H 0.470 0.995 -3.638; H 0.671 2.527 -2.775; H 1.623 1.110 -2.305; H -1.789 2.518 -2.267; H -1.941 0.984 -3.135; H -2.464 1.102 -1.447"}}, {"species": "Hf(NMe2)3", "name": "tris(dimethylamido)hafnium", "formula": "C6H18HfN3", "spin": "doublet", "⟨S²⟩_in_ωB97M-V": 0.752, "starts_relaxed": {"by the learned potential": 32, "by DFT, until clearly higher": 1}, "in_PBE0-D3(BJ)": {"bonds_to_the_centre": [{"ligand": "NMe2", "count": 3, "distances_Å": {"Hf–N": 2.024}, "bond_order": 1.01, "relaxed_force_constant_N_per_m": 302, "ligand's_intrinsic_charge_e": -0.33}], "angles_degrees": {"N–Hf–N": [120]}, "centre's_charge_e": {"intrinsic": 0.98, "Bader": 1.86}, "centre's_intrinsic_spin_population": 1.04, "dipole_moment_D": 0.32, "highest_filled_level_eV": -4.0, "orbital_gap_eV": 3.04, "zero_point_energy_kJ_per_mol": 639.5, "entropy_at_298_K_J_per_mol_K": 534, "strongest_harmonic_infrared_bands_[cm⁻¹,km/mol]": [[984, 354], [1293, 151], [2971, 678], [3010, 225], [3069, 131]], "atoms_Å": "Hf 0.000 0.000 0.000; C 2.575 1.302 -0.858; N 1.780 0.101 -0.957; C 2.414 -0.897 -1.779; H 2.723 1.781 -1.837; H 3.569 1.097 -0.437; H 2.100 2.036 -0.198; H 3.382 -1.215 -1.366; H 2.600 -0.523 -2.796; H 1.783 -1.784 -1.875; C -2.120 1.656 1.350; N -0.992 1.705 0.450; C -0.739 3.041 -0.024; H -1.969 2.306 2.224; H -3.052 1.972 0.860; H -2.275 0.643 1.735; H 0.094 3.054 -0.732; H -1.612 3.456 -0.546; H -0.493 3.728 0.798; C -0.179 -3.003 0.102; N -0.945 -1.782 0.170; C -2.350 -2.036 0.350; H 0.892 -2.793 0.006; H -0.301 -3.609 1.011; H -0.474 -3.627 -0.754; H -2.553 -2.567 1.292; H -2.920 -1.104 0.363; H -2.756 -2.652 -0.465"}}, {"species": "NH2", "name": "aminyl radical", "formula": "H2N", "smiles": "[NH2]", "spin": "doublet", "⟨S²⟩_in_ωB97M-V": 0.753}], "run_times": ["search over shapes, conformers and spins, with the learned potential OrbMol-v2, 3 runs (3 to 31 atoms): 13 to 228 s each on 4 vCPUs (AMD EPYC).", "PBE0-D3(BJ) relaxations and vibrations, in the DFT code, 2 runs (28 to 31 atoms): 367 to 446 s each on 16 vCPUs (AMD EPYC).", "single points in four functionals, with PBE0's charges and bond orders, in the DFT code, 2 runs (28 to 31 atoms): 144 to 234 s each on 16 vCPUs (AMD EPYC).", "PBE0-D3(BJ) relaxations and vibrations, in the DFT code (3 atoms): 11 s on 4 vCPUs (AMD EPYC).", "single points in four functionals, with PBE0's charges and bond orders, in the DFT code (3 atoms): 13 s on 4 vCPUs (AMD EPYC).", "PBE0 single points without and with spin–orbit coupling, in the DFT code (31 atoms): 11 s on 16 vCPUs (AMD EPYC).", "CCSD(T) in a triple-zeta basis, and MP2 in a quadruple-zeta one, in the DFT code (31 atoms): 63 s on one H200.", "PBE0 single points without and with spin–orbit coupling, in the DFT code (28 atoms): 122 s on 8 vCPUs (AMD EPYC).", "CCSD(T) in a triple-zeta basis, and MP2 in a quadruple-zeta one, in the DFT code (28 atoms): 174 s on one H100.", "PBE0 single points without and with spin–orbit coupling, in the DFT code (3 atoms): 6 s on 4 vCPUs (AMD EPYC).", "CCSD(T) in a triple-zeta basis, and MP2 in a quadruple-zeta one, in the DFT code (3 atoms): 6 s on 4 vCPUs (AMD EPYC).", "PBE0-D3(BJ) single points of the two unrelaxed fragments, in the DFT code (28 atoms): 51 s on 8 vCPUs (AMD EPYC)."]}